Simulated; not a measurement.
{"formula": "Ag2BeGeS4", "space_group": "I-4", "property": "point defect", "of": {"defect": "Ge on Be's site"}, "method": {"name": "r²SCAN supercell at one k-point, searched from several starting structures in PBEsol, corrected for its size, and set against HSE06's band edges", "program": "VASP 6.6.1, with our DFT code for the band edges and the permittivity, and pydefect 0.10.1 for the correction", "known_error": "This sort of defect wasn't checked systematically, but donors' levels deeper than 0.1 eV were 0.4 eV from measured ones on average, and anion vacancies' 0.6 eV; formation energies were 0.5 eV off for Schottky and Frenkel pairs, nearly all in halides, and a like calculation of neutral oxygen vacancies was 0.8 eV off."}, "notes": ["Charges from +2 to −2 were calculated, in a supercell of 48 atoms whose images lie 10.2 Å apart. There, at one mean-value k-point, away from Γ, VASP relaxed 16 defect structures with PBEsol, and then, with r²SCAN, the best at each charge that the defect held. A relaxation stops, often at its first step in the second functional, once it is predicted to gain under 4 meV more in the first or 8 meV in the second, and that gain is counted. One that runs out of steps may have up to 50 meV left. The size correction (after Kumagai and Oba) uses a static permittivity of 8.9 to 9.1 by axis.", "The remaining notes are on the crystal's structure and ground state.", "r²SCAN puts Cu's and Ag's filled d levels too high, so such a compound's gap is typically 0.6 to 1.1 eV too narrow, and can close."], "caution": "Some of these results are doubtful; see the notes after them.", "values": {"host_band_gap_eV": 2.66, "stable_charges": [2, 0, -2], "further_charges_may_be_stable": true, "transition_levels": [{"charges": "+2/0", "above_valence_band_eV": 1.24, "below_conduction_band_eV": 1.42}, {"charges": "0/-2", "above_valence_band_eV": 2.58, "below_conduction_band_eV": 0.08}], "formation_energy_with_fermi_level_at_valence_band_top_eV": {"+2": -1.26, "+1": 0.06, "0": 1.22, "-1": 3.84, "-2": 6.38}, "formation_energy_with_fermi_level_in_mid_gap_eV": 1.22, "growth_for_these_energies": {"favours_the_defect": "most", "chemical_potentials_from_elements_at_0_K_eV": {"Ge": 0.0, "Be": -1.85}, "in_equilibrium_with": ["elemental Ag", "solid GeS₂ from the Materials Project"]}, "opposite_growth": {"chemical_potentials_from_elements_at_0_K_eV": {"Ge": -1.31, "Be": -2.44}, "in_equilibrium_with": ["elemental S", "solid BeS from the Materials Project", "solid Ag₈GeS₆ from the Materials Project"], "adds_to_formation_energy_eV": 0.72}, "capture_of_a_carrier": {"charge_before": 2, "captures": "electron", "zero_phonon_line_eV": 1.34, "relaxation_energy_eV": 0.63, "mean_phonon_energy_meV": 31, "huang_rhys_factor": 20.4, "classical_barrier_to_nonradiative_capture_eV": 0.2, "emission_peak_if_radiative_eV": 0.7, "emission_width_at_300_K_eV": 0.45}}, "structure": {"cell": {"a": 5.67, "c": 9.837}, "sites": [["Ag", "2a", 0, 0, 0], ["Ag", "2c", 0, 0.5, 0.25], ["Be", "2b", 0, 0, 0.5], ["Ge", "2d", 0, 0.5, 0.75], ["S", "8g", 0.194, 0.2426, 0.6193]], "relaxed_in": "r²SCAN", "starting_structure": "a calculated one, made by putting other elements into a structure from the Materials Project or the Crystallography Open Database and relaxing it with the learned potential PET-OMat"}, "ground_state": {"method": "r²SCAN", "program": "our DFT code", "energy_above_hull_meV_per_atom": 0, "magnetic_order": "none"}, "notes_on_the_results": {"notes": ["Aligned by the mean electrostatic potential, HSE06's valence-band top lies 0.50 eV below r²SCAN's, and its conduction-band bottom 0.20 eV above r²SCAN's, whose gap is 1.96 eV with the supercell's settings. Unless it is said below, a deep level stays put while those edges move, so its depth changes by that edge's shift.", "The level (+2/0) takes more than one electron at once, but there the charge +1 lies 0.08 eV higher, so near that a negative U isn't shown. The level (0/−2) takes more than one electron at once, but there the charge −1 lies 0.04 eV higher, so near that a negative U isn't shown.", "At a charge of +2, it has 4 S at 2.23 Å, where Be had 4 S at 2.12 Å. At a charge of 0, it has 3 S at 2.41 Å and 2 Ag at 2.79 to 2.87 Å, where Be had 4 S at 2.12 Å (of which 1 S is now 3.38 Å away), and lies 1.4 Å off the site. At a charge of −2, it has 3 S at 2.21 to 2.52 Å and 1 Ag at 2.69 Å, where Be had 4 S at 2.12 Å (of which 1 S is now 3.65 Å away), and lies 1.7 Å off the site, and one S atom has moved 0.7 Å away from the defect's site.", "At a charge of +2 the defect can capture an electron from the conduction-band bottom, which frees 1.34 eV. The atoms then move, by 5.2 amu^½ Å in mass-weighted distance, and give 0.63 eV to phonons, so the emission peaks at 0.70 eV. Of that relaxation, 0.08 eV is the correction for the cell's size, mostly for the ions' polarisation beyond it. The motion and its forces are only those within the cell. By the forces that set off that motion, the phonons' mean energy is 31 meV, and so the Huang–Rhys factor is 20. That makes the band 0.33 eV wide at half its height in the cold, and 0.45 eV at 300 K. The two states' parabolas cross 0.20 eV up, which is the classical barrier to capture without light. Any error in HSE06's gap passes into these energies. This capture is at the level (+2/+1), 1.32 eV above the valence-band top and 1.34 eV below the conduction-band bottom. That isn't among the levels above, since the state at a charge of +1 misses being stable by 0.08 eV where it comes nearest. In that state, with one unpaired electron and 71% of the atoms' spin on one Ge and three S, it has 4 S at 2.34 to 2.42 Å, where Be had 4 S at 2.12 Å. Stiff modes rule the phonons' mean energy, so the Huang–Rhys factor is a lower bound. In our tests in GaN, this method's emission peaks were 0.15 to 0.9 eV too low.", "That near the conduction-band bottom, and at so high a charge, (0/−2) may not lie in the gap at all, given the error of the correction for the cell's size.", "With the Fermi level less than 0.63 eV above the valence-band top its energy is below zero, so it would form until it had pushed the Fermi level back.", "The level (0/−2) lies inside r²SCAN's own conduction band, and would leave the gap if it moved with that edge to HSE06's. Only the nearest neighbours are listed, so longer bonds may be left out. HSE06 often makes so wide a gap too narrow, by a few tenths of an eV or, in the widest, by over 2 eV, so levels may lie further from one edge or both than is given, and one just inside the true gap may be missed. The edges' error also passes into the formation energies of charged states, and of those with a shallow or localised carrier."]}, "run_times": {"this_property": ["Our DFT code, r²SCAN single point (8 atoms, 4×4×4 k-mesh): 5 s on 4 vCPUs (AMD EPYC).", "Our DFT code, HSE06 single point with band energies (8 atoms, 4×4×4 k-mesh, bands at 2 k-points): 28 s on 16 vCPUs (AMD EPYC).", "Our DFT code, r²SCAN single point with band energies (8 atoms, 5×5×5 k-mesh, bands at 4 k-points): 7 s on 4 vCPUs (AMD EPYC).", "Our DFT code, r²SCAN DFPT Γ-point phonons, permittivity and Born charges with their ground state (8 atoms, 5×5×5 k-mesh, further k-points of its own for the field's response): 27 s on 16 vCPUs (AMD EPYC).", "pydefect, finite-size charge corrections, 18 runs: 2 to 3 s each on 4 vCPUs (AMD EPYC), summing to 39 s.", "Its runs, timed or not, include those on the perfect crystal, and any on an element, but not those behind its hull of competing phases."]}}